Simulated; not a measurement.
{"compound": "Sn(C8H4F13S)4", "formula": "C32H16F52S4Sn", "g_per_mol": 1635.3, "ligands_with_charges_guessed_from_their_bond_lengths": {"C8H4F13S": "FC(F)(F)C(F)(F)C(F)(F)C(F)(F)C(F)(F)C(F)(F)CC[S-], bound by 1 S"}, "crystal": "The start is a measured structure (at 170 K, Hibbert et al., 2001, doi:10.1039/b005863g; COD 7204932). As it's used here, it's in C2/c and is made of molecules, with 2 C32H16F52S4Sn in a primitive cell.", "method": "Plane-wave PAW DFT in VASP 6.6.1, at 520 eV, without spin–orbit coupling. rev-vdW-DF2 relaxed the crystal, with its cell and in its starting symmetry unless a mode at Γ proved clearly unstable, and the free molecule. r²SCAN-D4, r²SCAN+rVV10 and, in all but the dearest crystals, PBE0-D4 are single points on those structures. The compound is taken to stay this crystal and to evaporate whole: melting, other crystal forms, the loss of a ligand and decomposition weren't calculated, so a value doesn't show that it can be sublimed. Each molecule is in a cube that keeps it over 9 Å from its images, with a dipole correction. The crystal's k-mesh is 3×1×1 for its energies, in a primitive cell of 5.3×20.3×23.4 Å, and repeats over at least 10.5 Å for its relaxation. PBE0's exact exchange is cut off at 7 Å in both phases. No larger or smaller molecule was tried in the vapour. Its vibrations weren't calculated, so it has no vapour pressure, and the crystal's stability is untested.", "known_errors": ["In a check against measurements, rev-vdW-DF2 met our marks for enthalpies and temperatures, but missed our mark for changes between like compounds. They're mostly halides, carbonyls, cyclopentadienyls and β-diketonates, with no amide or alkoxide. Some vibrations, single points and gases' shapes were redone after its first scores.", "On 69 measured crystals the enthalpy's mean error was 13% in rev-vdW-DF2, 13% in r²SCAN-D4, 19% in r²SCAN+rVV10 and 11% in PBE0-D4, with biases of +8%, +3%, +17% and +3%. Part of that is the measurements', as two of one compound differ by 13% on average, in the 39 that have several. In rev-vdW-DF2 the change between 92 like pairs was off by 14 kJ/mol (81% of its mean size), with the right sign in 40 of the 53 changes of 10 kJ/mol or more.", "On 29, the kelvins at which a measured pressure is reached were off by 8%, 12%, 8% and 12%, in that order of methods, and the pressures by a mean 1.0, 1.6, 1.0 and 1.7 powers of ten. For the 16 metal-organics, hypothetical packings included, log10 of the calculated pressure over the measured one averaged +1.2, +1.9, +0.1 and +2.4, and 9 M(acac)3's entropies of sublimation were 12 to 20% too high, which r²SCAN+rVV10's high enthalpies offset.", "Hypothetical packings were off by 24% in 25 enthalpies and 15% in 6 temperatures, in rev-vdW-DF2. The worst temperature, ZrBr4's, was off by -44%.", "A second DFT program, our DFT code, repeated 44 early crystals' static energies on the same structures. It differed by a mean 1.5% in r²SCAN+rVV10, but was always lower in rev-vdW-DF2: by 4 to 7% for compounds with carbon, and by up to 18% for halides.", "In small crystals, 680 eV (six tested) or finer grids (five) moved the static energies by 0.6% at most. Another 3 Å on the least vacuum and the mesh's least repeat (eleven) moved them by up to 0.3%, or 2% in SbI3. A larger cell for the vibrations moved six crystals' entropies by up to 1.6%, and their lowest optical modes by up to 7%, but in 39 whose first cell had forces of over 0.04 eV/Å it moved the entropy by up to 6%, and in 17 of those a low mode by 10 to 58%. ", "For a random 30 early molecules of over 35 atoms, a longer search of the gas's shapes, from another seed, gained at most 0.6 kJ/mol (0.3% of the static energy). "], "spin": {"net_unpaired_electrons": "0", "about": "No other spin of the crystal's own molecule was calculated."}, "sublimation": [{"change": "Sn(C8H4F13S)4, crystal → Sn(C8H4F13S)4, gas", "static_energy_kJ_per_mol": {"rev-vdW-DF2": 254.6, "r²SCAN-D4": 227.9, "r²SCAN+rVV10": 298.6, "PBE0-D4": 207.9, "range": "90.7 kJ/mol, 37% of their mean size"}, "enthalpy_at_298_K_kJ_per_mol_guessed_as_2RT_less": {"rev-vdW-DF2": 249.7, "r²SCAN-D4": 222.9, "r²SCAN+rVV10": 293.6, "PBE0-D4": 202.9, "range": "90.7 kJ/mol, 37% of their mean size"}}], "parts_of_the_first_static_energy_kJ_per_mol": {"parting_the_rigid_molecules_in_rev-vdW-DF2": 302.8, "their_relaxing_in_the_gas_in_rev-vdW-DF2": -48.2, "the_D4_term_of_r²SCAN-D4": 144.4, "the_D4_term_of_PBE0-D4": 231.6}, "in_rev-vdW-DF2": {"mean_bonds_Å": {"measured": {"Sn–S": 2.389}, "relaxed_crystal": {"Sn–S": 2.433}, "gas": {"Sn–S": 2.435}}, "crystal": {"density_g_per_cm3": 2.199, "short_contacts_between_molecules_Å": {"F···H": 2.36, "S···S": 3.57, "F···F": 2.71, "Sn···S": 4.17}, "space_group": "C2/c", "hall_symbol": "-C 2yc", "cell_Å_and_degrees": [46.477, 5.258, 20.259, 90.0, 93.818, 90.0], "fractional_sites": "Sn 0.5000 0.5683 0.7500; S 0.0351 0.3226 0.6961; S 0.4784 0.2747 0.6674; F 0.2293 0.3330 0.8908; F 0.2402 0.7231 0.9230; F 0.2647 0.5369 0.8475; F 0.3079 0.1778 0.4893; F 0.2858 0.8382 0.4485; F 0.3111 0.0769 0.3847; F 0.2169 0.5036 0.7624; F 0.2294 0.8956 0.7943; F 0.3369 0.6243 0.4184; F 0.3322 0.7015 0.5250; F 0.1239 0.0254 0.6799; F 0.1030 0.6722 0.7135; F 0.4732 0.9042 0.5047; F 0.4511 0.5593 0.4643; F 0.1760 0.5115 0.8625; F 0.1864 0.9210 0.8763; F 0.3704 0.0506 0.4092; F 0.3649 0.1461 0.5146; F 0.1387 0.1344 0.8174; F 0.1240 0.7424 0.8386; F 0.4262 0.0121 0.4321; F 0.4230 0.1109 0.5382; F 0.1598 0.5776 0.7344; F 0.1772 0.9716 0.7349; F 0.3932 0.5724 0.4529; F 0.3889 0.7004 0.5565; C 0.2382 0.5627 0.8706; C 0.3098 0.9828 0.4464; C 0.0630 0.0775 0.6890; C 0.4794 0.4681 0.5922; C 0.0848 0.0695 0.7489; C 0.4521 0.6294 0.5811; C 0.2175 0.6728 0.8137; C 0.3365 0.8102 0.4654; C 0.1111 0.9172 0.7326; C 0.4498 0.7447 0.5126; C 0.1859 0.7239 0.8324; C 0.3662 0.9517 0.4701; C 0.1346 0.8965 0.7910; C 0.4228 0.9136 0.4936; C 0.1645 0.7915 0.7718; C 0.3927 0.7801 0.4932; H 0.0736 0.1319 0.6442; H 0.0529 0.8901 0.6794; H 0.4811 0.3289 0.5521; H 0.4990 0.5864 0.5947; H 0.0920 0.2628 0.7628; H 0.0753 0.9803 0.7915; H 0.4518 0.7861 0.6173; H 0.4329 0.5115 0.5868"}, "gas": {"Sn(C8H4F13S)4": {"search": "The learned potential OrbMol-v2 relaxed 104 shaken starts, with any groups turned, and no other isomer tried. DFT relaxed the shape that it has in the crystal's start, and the potential's lowest. The second ended lower, by 15.0 kJ/mol.", "ligand_atoms_at_bonding_distance": "Sn has 4 S", "dipole_D": 3.5, "structure_Å": "Sn -3.608 2.182 -1.954; S -1.334 2.931 -1.468; S -5.046 4.131 -1.994; S -3.728 1.077 -4.116; S -4.335 0.693 -0.160; F 7.149 -3.337 -2.298; F 7.661 -2.352 -4.198; F 7.207 -4.497 -4.165; F -2.696 3.238 8.006; F -0.540 3.329 7.621; F -1.731 1.681 6.787; F 2.503 -6.226 -1.098; F 2.751 -5.514 0.969; F 3.090 -4.141 -0.705; F 5.051 -0.247 0.500; F 4.881 -2.260 1.374; F 6.338 -0.835 2.183; F 4.678 -4.128 -3.495; F 5.209 -2.835 -5.224; F -0.842 3.750 5.032; F -2.114 5.157 6.194; F 0.747 -3.579 0.470; F 0.166 -5.723 0.501; F 4.065 -1.248 3.757; F 4.470 0.826 3.068; F 2.069 1.442 -4.080; F 0.722 -0.328 -4.097; F -2.112 6.104 0.850; F -3.998 6.665 1.874; F -3.912 -2.840 -1.782; F -4.113 -3.462 -3.905; F -0.936 -1.551 2.077; F 0.064 -0.264 0.570; F 4.658 -2.123 -1.801; F 5.711 -0.758 -3.197; F -2.919 2.235 4.353; F -4.265 3.257 5.784; F 1.024 -4.012 -2.464; F -0.137 -5.861 -2.083; F 2.551 0.782 1.282; F 2.338 -1.429 1.380; F 3.497 0.458 -2.024; F 2.068 -1.216 -1.724; F -1.826 5.805 3.399; F -1.907 3.832 2.378; F -1.313 -3.920 -3.949; F -2.665 -5.189 -2.722; F -0.641 0.435 3.973; F 0.307 1.755 2.466; F 2.664 -2.352 -4.004; F 3.675 -0.550 -4.808; F -4.259 5.510 4.436; F -4.692 3.743 3.172; F -0.809 -2.437 -1.492; F -1.874 -4.085 -0.449; F 1.993 0.657 4.202; F 1.282 -1.399 3.765; C 6.889 -3.299 -3.625; C -1.737 2.999 7.088; C 2.334 -5.169 -0.270; C 5.101 -0.957 1.650; C -0.350 2.151 -2.812; C -4.081 5.225 -0.879; C -4.114 -0.648 -3.636; C -2.773 -0.191 0.242; C 0.619 1.132 -2.214; C -3.998 4.676 0.546; C -2.859 -1.507 -3.457; C -2.038 0.467 1.412; C 5.372 -3.019 -3.880; C -1.964 3.859 5.800; C 0.827 -4.763 -0.206; C 4.054 -0.411 2.677; C 1.488 0.486 -3.274; C -3.227 5.587 1.485; C -3.240 -2.901 -2.993; C -0.729 -0.238 1.710; C 4.805 -1.777 -3.113; C -3.198 3.433 4.944; C 0.145 -4.613 -1.610; C 2.595 -0.304 2.110; C 2.626 -0.387 -2.663; C -2.656 4.916 2.779; C -2.095 -3.954 -2.820; C 0.108 0.448 2.823; C 3.430 -1.270 -3.676; C -3.699 4.430 3.830; C -1.172 -3.761 -1.573; C 1.498 -0.167 3.224; H 0.191 2.964 -3.314; H -1.023 1.683 -3.547; H -4.619 6.185 -0.901; H -3.081 5.385 -1.304; H -4.719 -0.646 -2.718; H -4.739 -1.035 -4.453; H -2.122 -0.224 -0.643; H -3.063 -1.226 0.476; H 1.275 1.611 -1.470; H 0.075 0.331 -1.694; H -3.504 3.691 0.552; H -5.006 4.525 0.957; H -2.294 -1.590 -4.398; H -2.187 -1.059 -2.712; H -2.658 0.456 2.321; H -1.804 1.514 1.168"}}}, "run_times": ["r²SCAN single point on a molecule, to choose its spin, in VASP (105 atoms): 220 s on 32 vCPUs (Intel Xeon).", "rev-vdW-DF2 relaxation of a crystal and its cell in VASP (210 atoms): 3,149 s on 32 vCPUs (AMD EPYC).", "single points on a crystal, up to r²SCAN+rVV10, in VASP (210 atoms): 2,075 s on 32 vCPUs (AMD EPYC).", "single points on a crystal, up to PBE0, in VASP (210 atoms): 31,897 s on 32 vCPUs (AMD EPYC).", "rev-vdW-DF2 single point on a molecule in its crystal's shape, in VASP (105 atoms): 404 s on 32 vCPUs (Intel Xeon).", "a search of a molecule's shapes, with the learned potential OrbMol-v2 (105 atoms): 1,195 s on 8 vCPUs (Intel Xeon).", "rev-vdW-DF2 relaxation of a molecule in VASP, 2 runs (105 atoms): 9,281 to 11,456 s each on 32 vCPUs (AMD EPYC).", "single points on a molecule, up to r²SCAN+rVV10, in VASP (105 atoms): 3,848 s on 32 vCPUs (AMD EPYC).", "single points on a molecule, up to PBE0, in VASP (105 atoms): 21,497 s on 32 vCPUs (AMD EPYC)."]}